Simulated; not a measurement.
{"material": "amorphous Ge₂₂Sn₁₂Te₆₆", "family": "infrared chalcogenide glasses", "design": {"base": "Te", "second": "Ge", "second_percent": 22, "third": "Sn", "third_percent": 12, "fourth": null, "fourth_percent": 0}, "nominal_atomic_percent": {"Ge": 22.0, "Sn": 12.0, "Te": 66.0}, "method": "One cell of this glass, which learned potentials quenched from the melt and DFT then relaxed. One cell's values scatter about the glass's. The melts were cooled under a load, which was chosen to bring six trial glasses near their measured densities. So fast a quench leaves more disorder than a real glass has, and the composition may really crystallise or unmix. VASP then calculated the cells in r²SCAN+rVV10 at one k-point, without spin. A learned potential proposes how the ions follow a strain or a field, and directions in which it slides are pinned. That can leave one cell's modulus a fifth too high. The moduli are Voigt's averages, an upper bound. Neighbours are counted within 0.4 Å of the sum of their covalent radii but not across four-membered rings, and their means are over the atoms. The mean bond length averages each kind of bond's median. The formation energy is from the elements' crystals and molecules, with no correction. The electrons' responses are plain r²SCAN's. The spectrum is of independent electrons on a finer mesh, with the empty bands raised by HSE06's shift. Tauc's line is fitted where α is 100,000 to 400,000 per cm. The index is at 1550 nm, from that spectrum alone. The index leaves out the defects' absorption, below the Tauc gap or under 0.25 eV in r²SCAN. A nearly gapless cell's index can be a fifth from the others'.", "check_against_measurements": {"summary": "Against measurements on chalcogenide films and glasses, this method's mean error, and its root-mean-square error in a change, were: density 3% low and 4% (32 cases, and 1 with no value); Young's modulus 14% low and 20% (32 cases); index 7% high and 11% (18 cases); dielectric constant κ 4% high and 24% (8 cases, and 2 with no value); Tauc gap 22% low and 29% (27 cases). Over amorphous materials of all sorts, they were 1% high and 2% for 50 bond lengths, and 1% high and 13% for 53 coordination numbers. Between like materials the Tauc gap did no better than predicting no change. There were too few cases to judge dielectric constant κ. No formation energy or thermal conductivity was compared.", "properties": {"density": {"bar": "met", "least_change_taken_as_resolved": "10%"}, "Young's modulus": {"bar": "missed, with an error in a change of 20%, against a bar of 13% and 44% for predicting no change", "least_change_taken_as_resolved": "22%"}, "refractive index": {"bar": "missed, with an error in a change of 11%, against a bar of 3.5% and 22% for predicting no change", "least_change_taken_as_resolved": "13%"}, "mean bond length": {"bar": "missed, with an error in a change of 2.7% among films, against a bar of 2% and 22% for predicting no change", "least_change_taken_as_resolved": "4%"}, "mean coordination number": {"bar": "missed, with an error in a change of 13% (15% among films), against a bar of 10% and 69% for predicting no change", "least_change_taken_as_resolved": "17%"}}, "failed": {"Tauc gap, between like materials": "an error in a change of 29%, against a bar of 9% and 24% for predicting no change"}}, "atoms_in_the_cell": {"Ge": 22, "Sn": 12, "Te": 66}, "density_g_per_cm3": 5.626, "youngs_modulus_gpa": 23.816, "mean_coordination": 2.82, "mean_bond_length_angstrom": 2.799, "formation_energy_ev_per_atom": -0.001, "refractive_index": 4.726, "bulk_modulus_gpa": 19.916, "shear_modulus_gpa": 9.155, "hse06_gap_between_levels_at_gamma_ev": 0.336, "failures": ["It gave no response to a field. Its gap in r²SCAN is under 0.25 eV, which is too narrow for a finite field."], "structure_from_the_learned_potential": {"cubic_cell_side_angstrom": 14.884, "positions_angstrom": {"Ge": [[12.017, 10.494, 1.34], [9.128, 10.063, 10.718], [5.327, 0.311, 10.147], [6.543, 9.2, 4.49], [0.433, 1.018, 12.692], [10.341, 9.422, 12.806], [8.413, 7.531, 7.039], [4.799, 0.23, 7.787], [12.327, 4.449, 7.161], [7.053, 7.753, 12.954], [6.036, 14.031, 13.348], [9.7, 13.773, 12.707], [3.064, 1.567, 0.149], [13.445, 4.145, 11.897], [6.362, 13.023, 5.108], [14.016, 12.329, 11.33], [0.919, 9.149, 11.227], [5.549, 3.449, 12.115], [12.804, 2.05, 3.986], [9.623, 3.498, 2.751], [0.291, 9.161, 3.393], [9.853, 10.885, 4.584]], "Sn": [[10.626, 6.211, 10.269], [13.024, 8.123, 4.846], [12.81, 0.68, 7.451], [12.933, 13.128, 4.063], [3.583, 10.081, 2.045], [11.624, 0.808, 11.11], [1.283, 11.381, 8.212], [12.303, 2.012, 0.254], [3.458, 7.734, 5.936], [10.302, 6.097, 14.523], [2.608, 14.682, 4.776], [3.087, 11.97, 12.078]], "Te": [[6.226, 11.4, 3.09], [4.717, 7.651, 14.079], [0.991, 6.278, 4.364], [11.832, 13.227, 9.246], [2.691, 1.62, 7.26], [11.01, 3.375, 12.823], [6.943, 5.318, 4.91], [0.065, 13.68, 6.13], [10.876, 2.852, 8.583], [4.546, 4.387, 14.47], [3.671, 1.532, 11.713], [1.979, 5.814, 1.736], [14.379, 11.456, 1.992], [1.244, 8.372, 0.971], [12.167, 4.178, 2.522], [0.636, 10.763, 13.236], [1.862, 14.036, 14.516], [6.669, 9.319, 10.901], [11.716, 11.384, 13.709], [2.819, 4.162, 5.749], [12.107, 10.705, 5.876], [1.314, 13.599, 10.144], [4.435, 3.577, 3.526], [10.261, 12.165, 2.357], [10.291, 8.841, 8.742], [2.049, 2.156, 2.699], [0.046, 3.324, 14.091], [10.96, 0.539, 5.067], [6.114, 9.264, 7.035], [4.339, 12.705, 6.85], [14.231, 3.037, 5.959], [4.828, 10.464, 14.287], [13.612, 5.927, 8.896], [9.033, 3.328, 5.322], [5.527, 4.997, 7.347], [0.106, 7.631, 7.125], [5.994, 0.568, 4.186], [5.887, 12.736, 10.756], [8.697, 8.793, 14.74], [8.018, 12.545, 14.312], [7.576, 1.658, 10.029], [2.004, 5.279, 10.275], [9.052, 12.709, 10.167], [4.72, 5.535, 10.568], [8.972, 8.541, 3.822], [7.04, 1.098, 6.837], [6.57, 2.882, 0.976], [5.283, 0.299, 1.075], [14.247, 1.981, 10.351], [4.929, 7.5, 3.347], [14.12, 0.525, 2.367], [7.947, 1.075, 12.768], [7.851, 5.561, 8.793], [8.679, 12.529, 6.244], [8.253, 5.526, 12.433], [2.173, 10.277, 4.907], [8.23, 5.454, 1.804], [0.949, 6.766, 12.306], [12.134, 7.612, 12.39], [2.547, 12.848, 2.13], [3.157, 9.659, 10.059], [13.88, 10.025, 9.68], [10.992, 6.114, 5.657], [11.937, 7.989, 1.917], [9.392, 1.265, 1.49], [13.119, 14.528, 13.386]]}}, "structure_relaxed_by_dft": {"cubic_cell_side_angstrom": 15.004, "positions_angstrom": {"Ge": [[12.106, 10.54, 1.483], [9.144, 10.362, 10.95], [5.423, 0.414, 10.251], [6.601, 9.353, 4.616], [0.592, 1.053, 12.548], [10.459, 9.62, 12.996], [8.396, 7.748, 7.229], [4.875, 0.259, 7.884], [12.387, 4.425, 7.182], [7.157, 7.776, 13.105], [6.298, 14.268, 13.659], [9.72, 14.131, 12.724], [3.087, 1.396, 0.228], [13.544, 4.174, 11.852], [6.406, 13.23, 5.127], [14.094, 12.344, 11.435], [0.849, 9.189, 11.088], [5.826, 3.665, 11.86], [12.926, 1.979, 3.993], [9.717, 3.494, 2.814], [0.267, 9.279, 3.616], [9.972, 10.946, 4.704]], "Sn": [[10.724, 6.367, 10.346], [13.102, 8.144, 4.993], [12.756, 0.691, 7.495], [13.002, 13.183, 4.292], [3.507, 10.136, 1.998], [11.854, 0.805, 11.157], [1.398, 11.651, 8.272], [12.57, 1.963, 0.127], [3.52, 7.824, 6.038], [10.46, 6.125, 14.574], [2.636, 14.788, 4.989], [3.006, 11.88, 12.332]], "Te": [[6.163, 11.512, 3.194], [4.85, 7.401, 14.255], [1.149, 6.278, 4.332], [11.645, 13.44, 9.138], [2.73, 1.602, 7.373], [11.11, 3.289, 12.785], [6.917, 5.4, 4.694], [14.974, 13.804, 6.433], [10.892, 2.848, 8.618], [4.821, 4.49, 14.263], [3.855, 1.741, 11.786], [2.38, 6.0, 1.723], [14.466, 11.487, 2.212], [1.104, 8.443, 1.153], [12.268, 4.089, 2.521], [0.479, 10.658, 13.239], [1.92, 13.977, 14.732], [6.714, 9.517, 11.225], [11.863, 11.509, 14.048], [2.797, 4.173, 5.593], [12.229, 10.708, 6.054], [1.338, 13.691, 10.489], [4.26, 3.56, 3.292], [10.382, 12.249, 2.494], [10.242, 8.997, 8.94], [1.901, 1.907, 2.755], [14.97, 3.412, 14.104], [11.004, 0.55, 5.085], [6.126, 9.421, 7.186], [4.519, 12.804, 6.995], [14.318, 2.975, 6.023], [4.774, 10.489, 14.454], [13.61, 5.949, 8.915], [9.109, 3.629, 5.406], [5.557, 5.13, 7.144], [0.198, 7.415, 7.067], [5.772, 0.638, 4.252], [5.827, 13.05, 11.242], [8.856, 8.737, 14.902], [8.279, 12.717, 14.418], [7.831, 1.448, 9.874], [2.042, 5.221, 10.317], [8.892, 13.031, 10.227], [4.753, 5.734, 10.349], [9.025, 8.604, 3.974], [7.117, 1.164, 6.96], [6.8, 2.596, 0.877], [5.319, 0.088, 1.229], [14.412, 2.012, 10.258], [5.009, 7.653, 3.408], [14.216, 0.326, 2.413], [7.946, 1.233, 12.832], [7.73, 5.727, 8.863], [8.75, 12.718, 6.246], [8.423, 5.615, 12.44], [2.198, 10.413, 5.024], [8.338, 5.303, 1.589], [0.832, 6.811, 12.191], [12.23, 7.809, 12.422], [2.563, 12.906, 2.206], [3.197, 9.743, 10.16], [14.053, 10.184, 9.434], [11.06, 6.033, 5.607], [11.982, 8.019, 1.966], [9.217, 1.156, 1.849], [13.405, 14.596, 13.322]]}}, "run_times": ["melt and quench on a learned NEP in LAMMPS, and an anneal on PET-MAD-S 1.6, 6 runs (100 atoms): 732 to 1,110 s each on 4 vCPUs (AMD EPYC).", "r²SCAN+rVV10 relaxation in VASP, 5 runs (100 atoms): 734 to 1,381 s each on 16 vCPUs (AMD EPYC, Intel Xeon).", "a step, with no result, 4 runs: 56 to 3,941 s each on 16 vCPUs (Intel Xeon).", "r²SCAN+rVV10 elastic constants in VASP, 5 runs (100 atoms): 1,108 to 1,544 s each on 16 vCPUs (Intel Xeon).", "HSE06 levels in VASP, 4 runs (100 atoms): 169 to 290 s each on 16 vCPUs (Intel Xeon).", "r²SCAN optical spectrum in VASP, 4 runs (100 atoms): 467 to 611 s each on 16 vCPUs (AMD EPYC, Intel Xeon)."]}